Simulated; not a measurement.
{"formula": "MgFeSn4", "space_group": "I4/mcm", "property": "magnetic moments under pressure", "method": {"name": "r²SCAN, from cells of slightly less and more volume with the shape and atoms relaxed, at 0 K", "program": "dft", "known_error": "In our tests of r²SCAN on three strongly magnetic metals, the net moment's fall with pressure was within 12% of the measured one in two of them, but three times too small in YFe₂, and in 29 crystals whose d ln m/d ln V was 1 or more, another meta-GGA found no magnetic order in half, and typically differed by a factor of two in the rest."}, "notes": ["The values leave out spin–orbit coupling.", "The remaining notes are on the crystal's structure and ground state.", "r²SCAN puts the magnetic metals Cr, Fe and Co too low in energy beside many of their compounds, so one that has been made can seem unstable, most of all where that element is among its competing phases. r²SCAN puts grey tin, the reference for Sn, about 0.1 eV per atom too far below white tin, the metal (against the real difference in Mehl et al., arXiv:2010.07168). So a metal's formation energy can be about 0.1 eV too high for each Sn atom, as our fit to measured intermetallics also finds, with a wide scatter. That changes its energy above the hull only where elemental Sn is a competing phase.", "r²SCAN can give a metal moments that are too large, or that the real one lacks, and can choose the wrong order."], "values": {"log_moment_slope_with_log_volume": 1.39, "hydrostatic_bulk_modulus_GPa": 56.0}, "structure": {"cell": {"a": 6.782, "c": 11.55}, "sites": [["Mg", "4c", 0, 0, 0], ["Fe", "4a", 0, 0, 0.25], ["Sn", "16l", 0.1578, 0.6578, 0.1408]], "relaxed_in": "r²SCAN", "starting_structure": "a calculated one, made by putting other elements into a structure from the Materials Project or the Crystallography Open Database and relaxing it with the learned potential PET-OMat"}, "ground_state": {"method": "r²SCAN", "program": "dft", "energy_above_hull_meV_per_atom": 141, "magnetic_order": "antiferromagnetic"}, "notes_on_the_results": {"notes": ["With 2% less and more volume (steps of 0.02 in ln V), and the shape and atoms relaxed, in the same magnetic order, the pressure changes by +1.17 and −1.07 GPa, which is a bulk modulus of 56.0 GPa. Each 1% of volume changes a by 0.32% and c by 0.35%.", "The integral of the spin density's size, which is 0.54 μB per atom, changes by −2.91% when squeezed and by +2.63% when stretched, so d ln m/d ln V is 1.39."]}, "run_times": {"this_property": ["r²SCAN relaxation in a fixed cell, 5 runs (12 atoms, 432 k-points, spin-polarised): from 22 s to 52 s (both of those: 2 steps) on 16 vCPUs, summing to 3.2 min."]}}